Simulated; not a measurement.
{"formula": "CuInS2", "space_group": "I-42d", "property": "relaxed structure and ground state", "method": {"name": "MS2", "program": "VASP 6.6.1", "in_general": "The crystal is relaxed with density functional theory in VASP, a plane-wave PAW code, using MS2, a meta-GGA functional, with spin. DFT starts from a learned potential's guess (PET-MAD or PET-OMat) where that lies near the starting structure, and from the starting structure too where the guess goes far. A few collinear magnetic orders are tried wherever a moment survives, and the relaxation keeps the starting symmetry unless such an order lowers it. All this is at 0 K, for perfectly ordered crystals, without zero-point energy, spin–orbit coupling, a Hubbard U or long-range dispersion forces. VASP gives the energies, forces and stresses, and our own optimiser moves the atoms and the cell, with the stress corrected for the finite cutoff. In our tests, runs on one structure settled in states up to 0.17 eV per atom apart, and volumes were up to 8% too small."}, "values": {"volume_Å3_per_atom": 21.24, "density_g_per_cm3": 4.74, "formation_energy_eV_per_atom": -0.464, "band_gap_eV": 0.19, "least_direct_gap_eV": 0.19, "magnetic_order": "none"}, "structure": {"cell": {"a": 5.523, "c": 11.142}, "sites": [["Cu", "4a", 0, 0, 0], ["In", "4b", 0, 0, 0.5], ["S", "8d", 0.2219, 0.25, 0.125]], "relaxed_in": "MS2", "starting_structure": "a measured one from the Crystallography Open Database", "before_relaxation": {"space_group": "I-42d", "cell": {"a": 5.523, "c": 11.12}, "sites": [["Cu", "4a", 0, 0, 0], ["In", "4b", 0, 0, 0.5], ["S", "8d", 0.214, 0.25, 0.125]]}}, "measured": ["Measured at an unlisted temperature: a = 5.523 Å and c = 11.120 Å (Brandt et al., Solid State Communications, 1973; COD 9009929). The relaxed volume is 0.2% larger. In the measured cell, the relaxed fractional coordinates put every atom within 0.05 Å of its measured place."], "notes_on_the_results": {"notes": ["Relaxed CuInS₂: space group I-42d, 8 atoms in the primitive cell, 21.24 Å³ per atom, 4.74 g/cm³", "Neighbours: Cu has 4 S at 2.31 Å [CuS₄ tetrahedron]. In has 4 S at 2.49 Å [InS₄ tetrahedron]. S has 2 Cu at 2.31 Å and 2 In at 2.49 Å. The shortest Cu–In distance is 3.91 Å, Cu–Cu 3.92 Å and In–In 3.92 Å.", "Formation energy: −0.464 eV per atom, from fcc Cu (space group Fm-3m), tetragonal In (space group I4/mmm) and orthorhombic S₈ (space group Fddd).", "Magnetism: no moments survive from a start with parallel spins.", "Band gap (MS2): 0.19 eV, direct, at Γ."]}, "run_times": {"this_calculation": ["VASP, MS2 single point, 3 runs (8 atoms): from 3.0 min (147 k-points) to 4.5 min (128 k-points) on 4 vCPUs (AMD EPYC), summing to 11 min.", "The learned potential PET-OMat, finite-difference Hessian to precondition DFT's relaxation (8 atoms): 11 s on 4 vCPUs (AMD EPYC).", "VASP, MS2 relaxation (8 atoms, 75 k-points, 3 steps): 5.2 min on 16 vCPUs (AMD EPYC).", "VASP, MS2 single point with band energies (8 atoms, 147 k-points, bands at 93 k-points): 4.6 min on 16 vCPUs (AMD EPYC).", "Together these used 3.3 vCPU-hours."]}}